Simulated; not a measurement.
{"defect": "interstitial O", "place": "0.0 Å into the amorphous HfO₂ from interface 2, amorphous InGa₃Zn₂O₈ over amorphous HfO₂", "stack": "amorphous HfO₂ on amorphous InGa₃Zn₂O₈", "series": ["interstitial O in a stack of amorphous HfO₂ on amorphous InGa₃Zn₂O₈, by its depth at interface 2, amorphous InGa₃Zn₂O₈ over amorphous HfO₂"], "model": "The clean cell has 260 atoms and is 11.0 × 11.0 Å in the plane. It repeats 14 Å of amorphous InGa₃Zn₂O₈ and 12 Å of amorphous HfO₂, with no vacuum. The periodic stack has 14 Å of amorphous InGa₃Zn₂O₈ and 12 Å of amorphous HfO₂, with two abrupt interfaces and no hydrogen. Both glasses were melted and quenched together, with walls to keep their cations from mixing, on the learned potential NEP89, and then annealed on the learned potential PET-MAD, while a restraint kept the layers from polarising along the normal. This one was chosen from 8 that r²SCAN relaxed, by their energies, gaps, built-in fields and odd coordinations. It was quenched as InGaZnO₄, and Ga then replaced half of the In, evenly in depth and on the sites with fewer neighbours. r²SCAN aged it by keeping whichever of 601 local disturbances lowered it, and relaxed its atoms and its period at a fixed area. The glass rearranged on that replacement, with atoms moving by up to 2.3 Å, so a site may have other neighbours than in the InGaZnO₄ stack. It is one model of many possible local structures.", "method": "Plane-wave PAW DFT in our DFT code, with waves that fade out about a cutoff of 510 eV and end at 561, the one k-point (¼, ¼, ¼) and 0.01 eV of Gaussian smearing. The meta-GGA r²SCAN and the screened hybrid HSE06 each relaxed all the atoms, at a fixed lattice. The learned potential PET-MAD, which knows no charge, relaxed 109 starts near this site and proposed 32 forms. Rough neutral single points, and then the relaxed states' orbitals, suggested which charges could be stable with the Fermi level between about -0.2 and 4.4 eV on HSE06's scale below. No charge past ±4 was tried, nor past ±2 in a cell that differs from the clean one only by an O atom or an added H. r²SCAN relaxed the likeliest forms, and some that were built by rule, with the charge +2, +1, 0, −1 or −2. In each charge that it held, it also relaxed any new form among the lowest two that another learned potential found from those forms and 32 or more distortions. That search had two rounds, whose starts and forms are counted together, repeats included. The second had more and other distortions, and handed up to twice as many forms to r²SCAN. HSE06 relaxed the lowest of them and further starts, with the charge +2, +1, 0, −1 or −2. Each charge's lowest state was then solved again, in every functional, with a free spin and a search for lower electronic states. A charge counts only if it stays at the defect. Its periodic images are removed by this study's own solution of Komsa and Pasquarello's model, with a Gaussian charge and a fitted dipole between layers of calculated permittivity, lined up at the far atoms. As a check, HSE06 relaxed each state again in a cell of twice the area, without that search. A layer's band edges are calculated apart, in the same functional on a k-mesh, and lined up by the potential at its inner atoms. They are the bulk material's, and lack a thin layer's confinement, though a monolayer's are those of the lone sheet. A crystal's have r²SCAN's shift from spin–orbit coupling, which nothing else has, and a glass's lie in the tails of its bands. No energy has vibrations or temperature.", "known_errors": "Against 10 measured levels of dangling bonds at Si and SiC under SiO₂, HSE06 was 0.58 eV off on average (28% of the gap). That failed our check, as it did no better between like cases than predicting no change. On Si its +1/0 levels were on average 0.31 eV too low (28%), and its 0/−1 levels 0.13 eV too high (12%). On SiC those of a C adatom over a second-layer C, which may not be the measured centre, were 2.01 eV too high (62%). Against 46 measured levels of main-group defects in bulk crystals, placed in the middle of such stacks' channels, HSE06 gave a value for 43, and was 0.13 eV off on average (7% of the gap). That missed our marks, but beat predicting no change between like cases. Against 24 measured levels of transition metals placed likewise, HSE06 was 0.18 eV off on average (13% of the gap). That passed our check. Against 9 measured levels in insulators, which are less surely assigned, HSE06 gave a value for 7, and was 0.54 eV off on average (8% of the insulator's calculated gap), mostly too low. That missed our marks, but beat predicting no change between like cases. Against 36 measured valence offsets at insulators, HSE06 was 0.73 eV off on average (36% of their size), mostly too low. That missed our marks, but beat predicting no change between like cases. HSE06's isotropic hyperfine couplings were a median of 22% from 9 measured ones. That missed our marks, but beat predicting no change between like cases. A 4×4 k-mesh moved r²SCAN's formation energies of seven defects by up to 0.03 eV (about 1%) in a stack on Si that is 12 Å wide, and a Si vacancy's by 0.18 eV (about 5%) in one of 11 Å. The search for forms had one round unless the method says two, and it can miss a lower one, above all in a glass. After one round, a harder search put some charge over 0.1 eV lower in r²SCAN in 18 of 70 random defects, by 0.55 eV on average (19% of those formation energies) and up to 1.3. After two, a third round did so in 8 of 50 others, by 0.47 eV on average (23% of those formation energies) and up to 1.0. A state with fewer than two unpaired electrons had our DFT code's light search for lower electronic states, and its standard one lowered none of 180 such states. In 139 defects, VASP's r²SCAN levels on the same structures differed by 0.02 eV on average (0.8% of the first layer's HSE06 gap).", "notes": ["In HSE06's charge −1 and −2 the stack has rebonded well beyond the defect, and an atom over 5 Å away has moved by over 1 Å. Its energy and levels include that rearrangement.", "In HSE06's charge 0, −1 and −2 the added atom has pushed one of the stack's own over 2 Å away. The place given is the added atom's, and the trap may lie several Å from it.", "In HSE06's charge −1 and −2 the atoms that have moved or rebonded reach nearly or right across the cell, so that form may need its own periodic images. ", "The defect may have further levels in its own layer's wider gap, since a charge whose orbital lies in the bands of amorphous InGa₃Zn₂O₈ can't be kept on it here.", "A level within about 1 eV of an edge of amorphous HfO₂ may be that of a carrier which the glass traps by itself, beside the defect.", "In charge +2 it lies 1.7 Å into the amorphous InGa₃Zn₂O₈ from interface 2, amorphous InGa₃Zn₂O₈ over amorphous HfO₂.", "In charge +1 it lies 2.5 Å into the amorphous InGa₃Zn₂O₈ from interface 2, amorphous InGa₃Zn₂O₈ over amorphous HfO₂.", "In HSE06 the valence band of amorphous HfO₂ reaches into the gap of amorphous InGa₃Zn₂O₈, to 0.07 eV, so a level or a Fermi level under that lies in that band."], "conventions": "Edges, levels and orbitals count from each functional's own valence edge of amorphous InGa₃Zn₂O₈, where that layer comes nearest to the defect. A formation energy has the Fermi level there, and exchanges atoms with O₂ molecules. Atoms keep their numbers in the clean stack. The near atoms' places count from the defect's centre, with z across the layers. Each is at its periodic image nearest that, so a bond may cross the cell's edge. An IAO charge is an atom's charge in our DFT code's intrinsic atomic orbitals. A distortion includes any shift of whole layers against each other, which so small a cell can exaggerate.", "band_edges_eV": {"HSE06": {"amorphous InGa₃Zn₂O₈": {"valence": 0.0, "conduction": 2.86}, "amorphous HfO₂": {"valence": 0.07, "conduction": 5.62}}, "HISS": {"amorphous InGa₃Zn₂O₈": {"valence": 0.0, "conduction": 3.81}, "amorphous HfO₂": {"valence": 0.13, "conduction": 6.49}}, "TASK": {"amorphous InGa₃Zn₂O₈": {"valence": 0.0, "conduction": 2.71}, "amorphous HfO₂": {"valence": -0.09, "conduction": 5.23}}, "r²SCAN": {"amorphous InGa₃Zn₂O₈": {"valence": 0.0, "conduction": 1.71}, "amorphous HfO₂": {"valence": -0.08, "conduction": 4.37}}}, "lowest held charges as the Fermi level rises through the gap of amorphous InGa₃Zn₂O₈": {"HSE06": ["+2", "+1", "0", "−2"], "HISS": ["+2", "+1", "0", "−2"], "TASK": ["0", "−2"], "r²SCAN": ["+1", "0", "−2"]}, "charge_transition_levels": [{"charges": "+2/+1", "eV": {"HSE06": 0.39, "HISS": 0.82, "TASK": -0.73}, "against amorphous InGa₃Zn₂O₈": {"in the gap": ["HSE06", "HISS"], "under the valence edge": ["TASK"]}, "in_HSE06": {"both_charges_can_be_the_lowest": true, "mass_weighted_distortion_angstrom_root_u": 11.0, "note": "The two charges differ in their bonds, so the distortion and any relaxation energy include that rebonding, which may have a barrier.", "from the edges of amorphous InGa₃Zn₂O₈, eV": {"over_valence": 0.39, "under_conduction": 2.47}, "from the edges of amorphous HfO₂, eV": {"over_valence": 0.32, "under_conduction": 5.23}, "eV in a cell of twice the area": 0.33}}, {"charges": "+1/0", "eV": {"HSE06": 1.03, "HISS": 1.57, "TASK": -0.09, "r²SCAN": 0.04}, "against amorphous InGa₃Zn₂O₈": {"in the gap": ["HSE06", "HISS", "r²SCAN"], "under the valence edge": ["TASK"]}, "in_HSE06": {"both_charges_can_be_the_lowest": true, "mass_weighted_distortion_angstrom_root_u": 20.9, "note": "The two charges differ in their bonds, so the distortion and any relaxation energy include that rebonding, which may have a barrier.", "from the edges of amorphous InGa₃Zn₂O₈, eV": {"over_valence": 1.03, "under_conduction": 1.83}, "from the edges of amorphous HfO₂, eV": {"over_valence": 0.97, "under_conduction": 4.59}, "at the fixed atoms of charge +1": {"vertical_level_eV": 3.05, "relaxation_energy_eV": 2.02}, "eV in a cell of twice the area": 1.01}}, {"charges": "0/−1", "eV": {"HSE06": 2.02, "HISS": 2.53, "TASK": 1.11, "r²SCAN": 0.94}, "against amorphous InGa₃Zn₂O₈": {"in the gap": ["HSE06", "HISS", "TASK", "r²SCAN"]}, "in_HSE06": {"both_charges_can_be_the_lowest": false, "mass_weighted_distortion_angstrom_root_u": 27.5, "note": "The two charges differ in their bonds, so the distortion and any relaxation energy include that rebonding, which may have a barrier.", "note_on_the_distortion": "Its largest move is Ga7's, about 5 Å from the defect, and may be a rearrangement of the stack's own. The atoms within 5 Å of the defect give 19.1 Å√u.", "from the edges of amorphous InGa₃Zn₂O₈, eV": {"over_valence": 2.02, "under_conduction": 0.84}, "from the edges of amorphous HfO₂, eV": {"over_valence": 1.95, "under_conduction": 3.6}}}, {"charges": "0/−2", "eV": {"HSE06": 1.77, "HISS": 2.3, "TASK": 0.66, "r²SCAN": 0.79}, "against amorphous InGa₃Zn₂O₈": {"in the gap": ["HSE06", "HISS", "TASK", "r²SCAN"]}, "in_HSE06": {"both_charges_can_be_the_lowest": true, "mass_weighted_distortion_angstrom_root_u": 26.7, "note": "The two charges differ in their bonds, so the distortion and any relaxation energy include that rebonding, which may have a barrier.", "from the edges of amorphous InGa₃Zn₂O₈, eV": {"over_valence": 1.77, "under_conduction": 1.09}, "from the edges of amorphous HfO₂, eV": {"over_valence": 1.7, "under_conduction": 3.85}}}, {"charges": "−1/−2", "eV": {"HSE06": 1.52, "HISS": 2.07, "TASK": 0.21, "r²SCAN": 0.64}, "against amorphous InGa₃Zn₂O₈": {"in the gap": ["HSE06", "HISS", "TASK", "r²SCAN"]}, "in_HSE06": {"both_charges_can_be_the_lowest": false, "mass_weighted_distortion_angstrom_root_u": 32.5, "note": "The two charges differ in their bonds, so the distortion and any relaxation energy include that rebonding, which may have a barrier.", "from the edges of amorphous InGa₃Zn₂O₈, eV": {"over_valence": 1.52, "under_conduction": 1.34}, "from the edges of amorphous HfO₂, eV": {"over_valence": 1.45, "under_conduction": 4.1}, "at the fixed atoms of charge −1": {"vertical_level_eV": 3.42, "relaxation_energy_eV": 1.9}}}], "U = E(q+1) + E(q−1) − 2E(q), in eV, by q": {"+1": {"HSE06": 0.64, "HISS": 0.75, "TASK": 0.65}, "0": {"HSE06": 0.99, "HISS": 0.95, "TASK": 1.19, "r²SCAN": 0.91}, "−1": {"HSE06": -0.5, "TASK": -0.9, "r²SCAN": -0.3}}, "charge_states": [{"charge": "+2", "formation_energy_eV": {"HSE06": -0.8, "HISS": -1.89}, "in_HSE06": {"net_spin_moment_mu_B": 0, "atoms": [{"atom": "O261", "bonds_angstrom": {"O96": 1.403, "O102": 1.447}, "bond_angles_degrees": [111.5], "iao_charge": -0.07}, {"atom": "Ga14", "bonds_angstrom": {"O188": 1.839, "O185": 1.855, "O236": 1.937, "O121": 2.06, "O124": 2.081}, "iao_charge": 1.09, "iao_charge_in_the_clean_stack": 1.1}, {"atom": "O115", "bonds_angstrom": {"Ga4": 1.83, "Ga30": 1.891, "In34": 2.125}, "bond_angles_degrees": [113.2, 114.1, 128.3], "iao_charge": -0.8, "iao_charge_in_the_clean_stack": -0.78}, {"atom": "Zn44", "bonds_angstrom": {"O230": 1.964, "O186": 1.976, "O110": 1.991, "O134": 2.133}, "bond_angles_degrees": [78.2, 94.1, 100.7, 110.8, 118.1, 139.8], "iao_charge": 1.53, "iao_charge_in_the_clean_stack": 1.52}, {"atom": "O231", "bonds_angstrom": {"Ga13": 2.022, "Ga10": 2.074, "In24": 2.12, "In32": 2.193}, "bond_angles_degrees": [82.2, 95.3, 98.3, 100.9, 110.4, 162.3], "iao_charge": -0.84, "iao_charge_in_the_clean_stack": -0.94}, {"atom": "Zn50", "bonds_angstrom": {"O230": 1.968, "O125": 1.989, "O103": 1.998, "O70": 2.066}, "bond_angles_degrees": [88.2, 88.5, 94.2, 95.2, 119.4, 151.0], "iao_charge": 1.51, "iao_charge_in_the_clean_stack": 1.49}, {"atom": "O96", "bonds_angstrom": {"O261": 1.403, "Zn49": 1.974, "Zn46": 2.294}, "bond_angles_degrees": [103.0, 106.5, 106.7], "iao_charge": -0.65, "iao_charge_in_the_clean_stack": -1.38}, {"atom": "Zn52", "bonds_angstrom": {"O215": 1.859, "O124": 2.029, "O102": 2.064, "O220": 2.068}, "bond_angles_degrees": [90.1, 94.9, 107.2, 107.8, 126.8, 131.5], "iao_charge": 1.52, "iao_charge_in_the_clean_stack": 1.5}], "new_bonds_angstrom": {"Ga10–O231": 2.07, "Ga14–O121": 2.06, "Zn52–O124": 2.03, "Zn52–O220": 2.07, "O96–O261": 1.4, "O102–O261": 1.45}, "broken_bonds_angstrom": {"Ga14–O115": 2.89, "Zn44–O231": 2.67, "Zn50–O96": 2.96, "Zn52–O96": 2.9, "O67–Hf145": 3.29}, "largest_move_of_a_host_atom_angstrom": {"within 5 Å": 0.96, "beyond": 0.54}, "included_correction_for_periodic_images_eV": 0.22, "near_atoms_angstrom": {"O125": [0.15, -0.01, -0.03], "Zn50": [-0.64, -0.66, 1.68], "Hf162": [-1.0, 0.95, -1.52], "In39": [1.74, 0.98, 1.06], "O256": [-1.99, -0.94, -1.17], "Hf155": [-0.59, -2.39, -0.87], "O261": [-0.75, 1.87, 1.7], "O70": [1.22, -0.46, 2.55], "O204": [-0.06, 2.74, -0.95], "O230": [-0.23, -2.56, 1.36], "O106": [0.53, -1.52, -2.49], "O192": [1.53, -2.78, -0.51], "O99": [-2.66, 1.78, -0.48], "O225": [2.57, 2.2, -0.39], "O219": [0.59, 1.51, -3.02], "O102": [0.3, 2.35, 2.57], "O96": [-2.0, 1.89, 2.33], "In32": [1.81, -2.54, 1.89], "Zn46": [-3.44, 0.73, 0.98], "O103": [-2.23, -1.05, 2.83], "O186": [-2.08, -3.62, 0.09], "Zn52": [-0.04, 1.57, 4.45], "Zn44": [-1.2, -4.22, 1.75], "Zn49": [-2.52, 3.79, 2.23], "O124": [-0.07, -0.34, 5.13], "O110": [-0.91, 4.81, 1.71], "Ga13": [0.73, 4.51, 2.6], "O231": [1.32, -4.56, 2.57], "O220": [1.92, 1.76, 5.08], "O134": [-2.97, -4.1, 2.92], "O215": [-1.52, 2.45, 5.15], "In24": [0.94, -4.21, 4.63], "O236": [-2.43, -1.02, 5.78], "Ga10": [3.18, -5.43, 2.32], "Ga14": [-0.99, -0.54, 6.99], "Ga4": [2.35, 2.27, 6.88], "O188": [-1.76, 1.02, 7.58], "O115": [1.13, 1.25, 7.78], "O185": [0.34, -1.54, 7.81], "Ga30": [1.79, -0.46, 8.26], "O121": [-2.11, -1.72, 8.26], "In34": [-0.42, 2.37, 8.71]}}, "change of HSE06's formation energy in a cell of twice the area, eV": 0.09}, {"charge": "+1", "formation_energy_eV": {"HSE06": -0.41, "HISS": -1.07, "r²SCAN": 0.41}, "in_HSE06": {"net_spin_moment_mu_B": 1, "atoms": [{"atom": "O261", "bonds_angstrom": {"O96": 1.29, "Zn50": 2.02, "Zn52": 2.177}, "bond_angles_degrees": [111.7, 119.9, 127.4], "iao_charge": -0.34}, {"atom": "O96", "bonds_angstrom": {"O261": 1.29, "Zn49": 2.07, "Zn46": 2.135}, "bond_angles_degrees": [117.1, 118.6, 119.1], "iao_charge": -0.4, "iao_charge_in_the_clean_stack": -1.38}, {"atom": "Zn50", "bonds_angstrom": {"O230": 1.893, "O125": 2.002, "O261": 2.02, "O70": 2.139, "O103": 2.152}, "iao_charge": 1.52, "iao_charge_in_the_clean_stack": 1.49}, {"atom": "Zn52", "bonds_angstrom": {"O215": 1.903, "O102": 1.955, "O220": 2.121, "O261": 2.177, "O124": 2.194}, "iao_charge": 1.53, "iao_charge_in_the_clean_stack": 1.5}], "new_bonds_angstrom": {"Zn50–O261": 2.02, "Zn52–O220": 2.12, "Zn52–O261": 2.18, "O96–O261": 1.29}, "broken_bonds_angstrom": {"Zn50–O96": 2.89, "Zn52–O96": 3.13}, "largest_move_of_a_host_atom_angstrom": {"within 5 Å": 0.83, "beyond": 0.14}, "hirshfeld_spins": {"O261": 0.48, "O96": 0.44}, "hyperfine_couplings_MHz": [{"atom": "O261", "isotope": "O-17", "isotropic": -54.7, "principal_values": [-237.6, 34.9, 38.6]}, {"atom": "O96", "isotope": "O-17", "isotropic": -49.8, "principal_values": [-216.6, 31.5, 35.6]}, {"atom": "O99", "isotope": "O-17", "isotropic": -3.2, "principal_values": [-8.0, -0.9, -0.8]}, {"atom": "O102", "isotope": "O-17", "isotropic": -1.2, "principal_values": [-5.7, 1.0, 1.1]}], "localised_orbitals": [{"eV": 2.37, "spin": "down", "filling": 0.0, "share_on_the_near_atoms": 0.97, "largest_shares": {"O261": 0.46, "O96": 0.41}}], "included_correction_for_periodic_images_eV": 0.07, "near_atoms_angstrom": {"O125": [0.12, 0.17, 0.03], "Zn50": [-0.65, -0.59, 1.72], "Hf162": [-0.99, 0.96, -1.51], "In39": [1.68, 1.22, 1.17], "O256": [-2.0, -0.93, -1.17], "Hf155": [-0.62, -2.38, -0.85], "O230": [-0.28, -2.39, 1.3], "O70": [1.32, -0.42, 2.53], "O204": [-0.09, 2.75, -0.95], "O106": [0.52, -1.5, -2.47], "O261": [-1.22, 1.18, 2.52], "O192": [1.48, -2.81, -0.52], "O99": [-2.68, 1.78, -0.51], "O219": [0.59, 1.53, -3.0], "O225": [2.57, 2.27, -0.39], "In32": [1.78, -2.49, 1.86], "O96": [-2.34, 1.71, 2.17], "Zn46": [-3.6, 0.65, 0.81], "O102": [0.98, 2.59, 2.65], "O103": [-2.31, -1.17, 2.95], "Zn52": [0.07, 1.76, 4.17], "O124": [-0.04, -0.26, 5.02], "Zn49": [-2.49, 3.77, 2.28], "O220": [1.99, 1.78, 5.07], "O215": [-1.46, 2.4, 5.11]}}, "change of HSE06's formation energy in a cell of twice the area, eV": 0.03, "higher_forms_without_the_electronic_search": {"HSE06": [{"eV_higher": 0.22, "net_spin_moment_mu_B": 1, "new_bonds_angstrom": {"Ga10–O231": 2.13, "Zn49–O261": 2.01, "Zn52–O220": 2.15, "O96–O261": 1.31}, "broken_bonds_angstrom": {"Zn44–O231": 2.47, "Zn49–O96": 2.89, "Zn52–O96": 2.89}}], "r²SCAN": [{"eV_higher": 0.16, "net_spin_moment_mu_B": 1, "new_bonds_angstrom": {"Ga10–O231": 2.14, "Zn49–O261": 2.0, "Zn52–O220": 2.16, "O96–O261": 1.35}, "broken_bonds_angstrom": {"Zn44–O231": 2.45, "Zn49–O96": 2.87, "Zn52–O96": 2.87}}, {"eV_higher": 0.2, "net_spin_moment_mu_B": 1, "new_bonds_angstrom": {"Zn46–O261": 2.08, "Zn50–O261": 1.99, "Zn52–O220": 2.22, "O96–O261": 1.32}, "broken_bonds_angstrom": {"Zn46–O96": 2.93, "Zn50–O96": 2.91}}, {"eV_higher": 0.75, "net_spin_moment_mu_B": 1, "new_bonds_angstrom": {"Ga10–O231": 2.03, "Ga14–O121": 2.11, "Zn49–O215": 2.05, "Zn49–O261": 2.01, "Zn52–O220": 2.13, "Zn53–O261": 1.97, "Zn54–O96": 2.26, "O110–O261": 1.48}, "broken_bonds_angstrom": {"Ga14–O115": 2.95, "Ga40–O123": 2.85, "Zn44–O231": 2.82, "Zn49–O98": 3.29, "Zn49–O110": 3.11, "Zn52–O96": 2.91}}, {"eV_higher": 0.82, "net_spin_moment_mu_B": 1, "new_bonds_angstrom": {"In39–O261": 2.16, "O102–O261": 1.34}, "broken_bonds_angstrom": {"In39–O102": 2.93}}, {"eV_higher": 1.32, "net_spin_moment_mu_B": 1, "new_bonds_angstrom": {"Ga13–O261": 1.98, "Zn49–O261": 2.15, "Zn53–O261": 1.95, "O110–O261": 1.43}, "broken_bonds_angstrom": {"Ga13–O110": 2.73, "Zn49–O110": 2.35, "Zn53–O110": 2.87}}]}}, {"charge": "0", "formation_energy_eV": {"HSE06": 0.62, "HISS": 0.5, "r²SCAN": 0.44}, "in_HSE06": {"net_spin_moment_mu_B": 0, "atoms": [{"atom": "O261", "bonds_angstrom": {"Zn50": 2.036, "Hf162": 2.069, "In39": 2.226, "Hf155": 2.453}, "bond_angles_degrees": [88.0, 88.7, 94.6, 116.5, 120.8, 145.4], "iao_charge": -0.93}, {"atom": "In39", "bonds_angstrom": {"O225": 2.084, "O102": 2.105, "O70": 2.148, "O261": 2.226, "O181": 2.359, "O125": 2.401}, "iao_charge": 1.18, "iao_charge_in_the_clean_stack": 1.18}, {"atom": "O61", "bonds_angstrom": {"O125": 1.458, "Ga27": 1.93, "Hf150": 2.042}, "bond_angles_degrees": [76.5, 114.9, 154.5], "iao_charge": -0.38, "iao_charge_in_the_clean_stack": -0.79}, {"atom": "Zn50", "bonds_angstrom": {"O230": 1.974, "O261": 2.036, "O103": 2.112, "O96": 2.112, "O70": 2.193}, "iao_charge": 1.49, "iao_charge_in_the_clean_stack": 1.49}, {"atom": "O125", "bonds_angstrom": {"O61": 1.458, "Hf150": 2.214, "In39": 2.401, "Hf151": 2.66}, "bond_angles_degrees": [63.7, 89.7, 99.7, 102.9, 123.3, 136.0], "iao_charge_in_the_clean_stack": -0.94}, {"atom": "Hf155", "bonds_angstrom": {"O256": 2.03, "O189": 2.094, "O186": 2.145, "O230": 2.154, "O106": 2.179, "O192": 2.202, "O261": 2.453}, "iao_charge": 1.54, "iao_charge_in_the_clean_stack": 1.55}, {"atom": "Hf162", "bonds_angstrom": {"O261": 2.069, "O247": 2.087, "O204": 2.091, "O99": 2.106, "O256": 2.159, "O219": 2.229}, "iao_charge": 1.59, "iao_charge_in_the_clean_stack": 1.59}], "new_bonds_angstrom": {"In39–O261": 2.23, "Zn50–O261": 2.04, "O61–O125": 1.46, "O125–Hf150": 2.21, "O125–Hf151": 2.66, "Hf155–O261": 2.45, "Hf162–O261": 2.07}, "broken_bonds_angstrom": {"In39–O61": 3.01, "Zn50–O125": 4.22, "O125–Hf155": 4.07, "O125–Hf162": 4.4}, "largest_move_of_a_host_atom_angstrom": {"within 5 Å": 2.85, "beyond": 0.29}, "included_correction_for_periodic_images_eV": -0.01, "near_atoms_angstrom": {"O261": [0.0, 0.0, 0.0], "Zn50": [-0.88, -0.4, 1.79], "Hf162": [-1.05, 0.96, -1.5], "In39": [1.5, 1.22, 1.1], "Hf155": [-0.62, -2.26, -0.74], "O256": [-2.06, -0.93, -1.26], "O204": [-0.04, 2.62, -0.73], "O230": [-0.44, -2.29, 1.4], "O70": [1.19, -0.35, 2.53], "O106": [0.6, -1.45, -2.36], "O125": [2.91, -0.33, -0.07], "O96": [-1.91, 1.4, 2.2], "O192": [1.46, -2.87, -0.36], "O99": [-2.72, 1.78, -0.51], "O219": [0.53, 1.62, -2.93], "O225": [2.61, 2.21, -0.36], "In32": [1.64, -2.39, 1.88], "O102": [0.77, 2.5, 2.6], "Hf151": [2.61, -2.03, -2.1], "O247": [-1.9, 0.92, -3.41], "O103": [-2.37, -1.19, 3.07], "O61": [4.21, 0.07], "O186": [-1.81, -3.85, 0.06], "O189": [-0.83, -3.53, -2.39], "Hf150": [4.12, 0.98, -1.38], "O181": [3.41, 1.67, 2.42], "Ga27": [4.36, 0.03, 2.37]}}, "change of HSE06's formation energy in a cell of twice the area, eV": 0.01, "higher_forms_without_the_electronic_search": {"r²SCAN": [{"eV_higher": 0.04, "net_spin_moment_mu_B": 0, "new_bonds_angstrom": {"In39–O261": 2.24, "Zn50–O261": 1.97, "O125–O261": 1.5, "Hf162–O261": 2.22}, "broken_bonds_angstrom": {"In39–O125": 2.78, "Zn50–O125": 2.89}}, {"eV_higher": 0.11, "net_spin_moment_mu_B": 0, "new_bonds_angstrom": {"Ga27–O70": 2.16, "In39–O204": 2.49, "In39–O261": 2.17, "Zn50–O261": 2.01, "O61–O125": 1.49, "O125–Hf150": 2.2, "O125–Hf151": 2.45, "Hf155–O261": 2.4, "Hf162–O261": 2.1}, "broken_bonds_angstrom": {"In39–O61": 3.06, "In39–O125": 2.55, "In39–O181": 2.64, "Zn50–O70": 3.24, "Zn50–O125": 4.48, "O125–Hf155": 3.9, "O125–Hf162": 4.32}}, {"eV_higher": 0.25, "net_spin_moment_mu_B": 0, "new_bonds_angstrom": {"Ga36–O102": 2.14, "Zn50–O261": 1.91, "Zn52–O261": 2.01, "O96–O261": 1.47}, "broken_bonds_angstrom": {"Zn50–O96": 2.86, "Zn52–O96": 2.89}}, {"eV_higher": 0.5, "net_spin_moment_mu_B": 0, "new_bonds_angstrom": {"Zn46–O261": 1.99, "Zn50–O261": 1.91, "O96–O261": 1.49}, "broken_bonds_angstrom": {"Zn46–O96": 2.65, "Zn50–O96": 2.88}}, {"eV_higher": 0.58, "net_spin_moment_mu_B": 0, "new_bonds_angstrom": {"In32–O233": 2.26, "In39–O261": 2.12, "Zn50–O261": 1.9, "O106–O125": 1.47, "Hf162–O261": 2.06}, "broken_bonds_angstrom": {"In32–O192": 2.89, "In39–O125": 3.61, "Zn50–O96": 2.56, "Zn50–O125": 3.64, "O67–Hf145": 3.1}}, {"eV_higher": 0.92, "net_spin_moment_mu_B": 0, "new_bonds_angstrom": {"Ga13–O261": 1.94, "Ga36–O102": 2.15, "In39–O261": 2.16, "O102–O261": 1.48}, "broken_bonds_angstrom": {"Ga13–O102": 2.62, "In39–O102": 2.86}}, {"eV_higher": 0.95, "net_spin_moment_mu_B": 2, "new_bonds_angstrom": {"Ga7–O181": 1.93, "Ga27–O70": 2.17, "In32–O233": 2.23, "In39–O261": 2.09, "Zn43–O245": 2.14, "Zn49–O99": 2.15, "Zn50–O238": 2.29, "Zn50–O261": 2.0, "O106–Hf162": 2.11, "O125–Hf150": 2.21, "O125–Hf151": 2.25, "Hf150–O207": 2.32, "Hf162–O261": 2.15, "Hf166–O221": 2.53}, "broken_bonds_angstrom": {"Ga7–O107": 3.06, "Ga7–O224": 3.21, "Ga13–O231": 2.96, "In32–O192": 2.99, "In39–O181": 3.0, "Zn43–O133": 3.61, "Zn44–O230": 3.32, "Zn50–O70": 3.62, "Zn50–O125": 4.42, "O99–Hf162": 3.56, "O125–Hf155": 3.72, "O125–Hf162": 3.25, "Hf150–O225": 3.04}}, {"eV_higher": 1.03, "net_spin_moment_mu_B": 0, "new_bonds_angstrom": {"In39–O261": 2.25, "Zn53–O261": 2.01, "O204–O261": 1.45}, "broken_bonds_angstrom": {"Zn53–O204": 2.45}}, {"eV_higher": 1.07, "net_spin_moment_mu_B": 2, "new_bonds_angstrom": {"Ga7–O181": 1.92, "In32–O233": 2.25, "In39–O204": 2.41, "In39–O261": 2.21, "Zn43–O245": 2.15, "Zn50–O261": 1.93, "O125–Hf150": 2.14, "O125–Hf151": 2.23, "Hf150–O207": 2.51, "Hf155–O261": 2.4, "Hf162–O261": 2.1}, "broken_bonds_angstrom": {"Ga7–O107": 2.87, "Ga7–O224": 3.27, "In39–O181": 3.32, "Zn43–O133": 3.48, "Zn50–O125": 4.15, "O125–Hf155": 3.65, "O125–Hf162": 3.68}}, {"eV_higher": 1.1, "net_spin_moment_mu_B": 0, "new_bonds_angstrom": {"Ga10–O231": 2.0, "Zn49–O215": 2.12, "Zn49–O261": 1.97, "Zn52–O124": 2.06, "Zn53–O261": 1.93, "O110–O261": 1.49}, "broken_bonds_angstrom": {"Zn44–O231": 2.9, "Zn49–O98": 3.36, "Zn49–O110": 3.11, "Zn53–O110": 2.35}}, {"eV_higher": 1.19, "net_spin_moment_mu_B": 0, "new_bonds_angstrom": {"Ga13–O261": 1.94, "In39–O261": 2.47, "Zn53–O261": 2.25, "O107–O261": 1.43}, "broken_bonds_angstrom": {"Ga13–O107": 2.76, "Ga13–O231": 2.53, "O125–Hf155": 2.92}}, {"eV_higher": 1.42, "net_spin_moment_mu_B": 0, "new_bonds_angstrom": {"Ga13–O261": 1.95, "Zn49–O261": 2.08, "Zn53–O261": 1.94, "O110–O261": 1.5}, "broken_bonds_angstrom": {"Ga13–O110": 2.78, "Zn44–O134": 2.45, "Zn49–O110": 2.31, "Zn53–O110": 2.89}}]}}, {"charge": "−1", "formation_energy_eV": {"HSE06": 2.64, "HISS": 3.03, "r²SCAN": 1.38}, "in_HSE06": {"net_spin_moment_mu_B": 1, "atoms": [{"atom": "O261", "bonds_angstrom": {"Zn50": 1.973, "Hf162": 2.151, "In39": 2.167, "Hf155": 2.409}, "bond_angles_degrees": [90.7, 90.7, 106.2, 113.6, 117.3, 135.7], "iao_charge": -0.86}, {"atom": "O230", "bonds_angstrom": {"In32": 2.166, "Hf155": 2.184, "Zn50": 2.254}, "bond_angles_degrees": [89.8, 115.5, 145.3], "iao_charge": -0.6, "iao_charge_in_the_clean_stack": -1.03}, {"atom": "Ga7", "bonds_angstrom": {"O133": 1.851, "O225": 1.871, "O74": 1.896, "O181": 1.914, "O61": 2.221}, "iao_charge": 1.05, "iao_charge_in_the_clean_stack": 1.06}, {"atom": "O107", "bonds_angstrom": {"Ga10": 1.916, "Ga13": 1.926, "Hf152": 2.056}, "bond_angles_degrees": [98.3, 101.1, 150.2], "iao_charge": -0.78, "iao_charge_in_the_clean_stack": -0.79}, {"atom": "O224", "bonds_angstrom": {"Hf145": 2.058, "Hf152": 2.064, "Hf157": 2.067}, "bond_angles_degrees": [104.9, 108.3, 134.3], "iao_charge": -0.75, "iao_charge_in_the_clean_stack": -0.78}, {"atom": "Ga13", "bonds_angstrom": {"O102": 1.868, "O107": 1.926, "O110": 1.929, "O206": 1.959, "O222": 2.021}, "iao_charge": 1.02, "iao_charge_in_the_clean_stack": 1.02}, {"atom": "O231", "bonds_angstrom": {"Zn44": 1.94, "In24": 2.075, "In32": 2.156}, "bond_angles_degrees": [104.2, 114.9, 132.5], "iao_charge": -0.98, "iao_charge_in_the_clean_stack": -0.94}, {"atom": "In32", "bonds_angstrom": {"O231": 2.156, "O230": 2.166, "O70": 2.203, "O93": 2.204, "O233": 2.254, "O75": 2.391}, "iao_charge": 1.23, "iao_charge_in_the_clean_stack": 1.19}], "new_bonds_angstrom": {"Ga7–O61": 2.22, "Ga7–O181": 1.91, "Ga27–O70": 2.09, "In32–O233": 2.25, "In39–O204": 2.19, "In39–O261": 2.17, "Zn43–O245": 2.16, "Zn46–O61": 2.08, "Zn46–O74": 1.97, "Zn50–O238": 2.1, "Zn50–O261": 1.97, "Zn53–O99": 2.15, "O106–Hf162": 2.52, "O125–Hf150": 2.02, "O125–Hf151": 2.14, "Hf150–O207": 2.41, "Hf155–O261": 2.41, "Hf162–O261": 2.15}, "broken_bonds_angstrom": {"Ga7–O107": 3.36, "Ga7–O224": 3.52, "Ga13–O231": 2.84, "In32–O192": 2.76, "In39–O61": 3.27, "In39–O181": 3.27, "Zn43–O133": 3.58, "Zn44–O230": 2.99, "Zn46–O96": 2.36, "Zn46–O99": 3.24, "Zn50–O70": 4.06, "Zn50–O125": 4.62, "O74–Hf150": 3.24, "O125–Hf155": 3.55, "O125–Hf162": 3.7}, "largest_move_of_a_host_atom_angstrom": {"within 5 Å": 2.42, "beyond": 1.35}, "hirshfeld_spins": {"O230": 0.7, "O261": 0.21}, "hyperfine_couplings_MHz": [{"atom": "O230", "isotope": "O-17", "isotropic": -53.3, "principal_values": [-290.9, 64.2, 66.8]}, {"atom": "O261", "isotope": "O-17", "isotropic": -84.7, "principal_values": [-160.0, -47.4, -46.8]}, {"atom": "O231", "isotope": "O-17", "isotropic": -16.3, "principal_values": [-37.6, -5.7, -5.5]}, {"atom": "Hf162", "isotope": "Hf-177", "isotropic": 15.8, "principal_values": [12.6, 12.8, 22.1]}], "localised_orbitals": [{"eV": 3.18, "spin": "down", "filling": 0.0, "share_on_the_near_atoms": 0.85, "largest_shares": {"O230": 0.6, "O261": 0.19}}], "included_correction_for_periodic_images_eV": 0.05, "near_atoms_angstrom": {"O261": [-0.32, -0.03, 0.11], "In39": [1.41, 1.07, 0.81], "Hf162": [-0.88, 0.87, -1.77], "O230": [-0.23, -1.83, 1.3], "Zn50": [-1.83, -0.24, 1.36], "O204": [2.32, -0.71], "Hf155": [-0.72, -2.23, -0.79], "O125": [2.36, -0.48, -0.59], "O256": [-2.14, -0.84, -1.4], "O106": [0.31, -1.25, -2.45], "O70": [2.1, -0.23, 2.37], "O99": [-2.15, 2.21, -0.91], "O192": [1.14, -3.09, -0.69], "O102": [0.69, 2.27, 2.45], "O96": [-2.34, 1.51, 2.09], "In32": [1.78, -2.36, 1.9], "O219": [0.49, 1.74, -3.14], "O225": [2.99, 2.24, -0.2], "Hf145": [1.7, 3.16, -2.09], "O61": [4.64, 0.53, 0.69], "O231": [0.53, -4.03, 2.43], "O110": [-0.96, 4.41, 1.64], "Ga13": [0.74, 4.14, 2.51], "O75": [4.11, -1.85, 2.08], "O233": [3.11, -3.89, 0.91], "Zn44": [-1.21, -4.61, 1.79], "O181": [3.92, 2.04, 2.67], "Ga7": [4.39, 2.73, 0.95], "O93": [2.17, -2.57, 4.06], "O107": [1.82, 4.88, 1.09], "Hf152": [2.0, -4.95, -0.59], "O74": [-4.87, 2.51, 0.22], "O224": [3.06, 4.65, -1.67], "In24": [0.85, -4.28, 4.46], "O222": [2.42, 4.56, 3.55], "O206": [-0.01, 4.78, 4.2], "O133": [4.61, 4.48, 1.51], "Ga10": [3.26, -5.46, 2.16], "Hf157": [4.5, -5.36, -2.78]}}, "higher_forms_without_the_electronic_search": {"HSE06": [{"eV_higher": 0.29, "net_spin_moment_mu_B": 1, "new_bonds_angstrom": {"Ga1–O230": 1.9, "Ga7–O181": 1.96, "Ga27–O70": 2.07, "Ga36–O102": 2.06, "In39–O96": 2.29, "In39–O204": 2.25, "In39–O261": 2.3, "Zn46–O61": 2.14, "Zn49–O215": 2.2, "Zn50–O261": 1.96, "O125–Hf150": 2.14, "O125–Hf151": 2.19, "Hf155–O261": 2.27, "Hf162–O261": 2.13}, "broken_bonds_angstrom": {"Ga7–O224": 2.67, "Ga14–O115": 2.96, "In39–O61": 3.9, "In39–O125": 2.99, "In39–O181": 3.07, "Ga40–O123": 2.6, "Zn44–O230": 2.62, "Zn46–O96": 3.76, "Zn49–O98": 3.12, "Zn50–O70": 3.49, "Zn50–O125": 4.44, "O125–Hf155": 3.7, "O125–Hf162": 4.29, "Hf155–O230": 3.32}}], "r²SCAN": [{"eV_higher": 0.15, "net_spin_moment_mu_B": 1, "new_bonds_angstrom": {"Ga1–O230": 1.9, "Ga7–O181": 1.97, "Ga14–O121": 2.26, "Ga27–O70": 2.05, "Ga36–O102": 2.05, "In39–O96": 2.29, "In39–O204": 2.27, "In39–O261": 2.29, "Zn46–O61": 2.14, "Zn49–O215": 2.2, "Zn50–O261": 1.94, "O125–Hf150": 2.09, "O125–Hf151": 2.14, "Hf155–O261": 2.28, "Hf162–O261": 2.13}, "broken_bonds_angstrom": {"Ga7–O224": 2.64, "Ga14–O115": 3.01, "In39–O61": 3.93, "In39–O125": 3.01, "In39–O181": 3.09, "Ga40–O123": 2.71, "Zn44–O230": 2.6, "Zn46–O96": 3.7, "Zn49–O98": 3.1, "Zn50–O70": 3.51, "Zn50–O125": 4.47, "O125–Hf155": 3.75, "O125–Hf162": 4.33, "Hf155–O230": 3.31}}, {"eV_higher": 0.35, "net_spin_moment_mu_B": 1, "new_bonds_angstrom": {"Ga7–O181": 1.93, "In32–O233": 2.23, "In39–O204": 2.43, "In39–O261": 2.2, "Zn43–O245": 2.18, "Zn50–O261": 1.96, "O125–Hf150": 2.14, "O125–Hf151": 2.22, "Hf150–O207": 2.5, "Hf155–O261": 2.38, "Hf162–O261": 2.06}, "broken_bonds_angstrom": {"Ga7–O107": 2.76, "Ga7–O224": 3.25, "In32–O192": 2.64, "In39–O181": 3.33, "Zn43–O133": 3.48, "Zn50–O125": 4.08, "O125–Hf155": 3.62, "O125–Hf162": 3.68}}, {"eV_higher": 0.4, "net_spin_moment_mu_B": 1, "new_bonds_angstrom": {"Ga7–O181": 1.92, "Ga31–O111": 2.19, "In32–O125": 2.21, "In32–O233": 2.2, "In39–O204": 2.43, "In39–O261": 2.17, "Zn43–O245": 2.18, "Zn50–O261": 2.01, "O125–Hf151": 2.14, "Hf150–O207": 2.28, "Hf155–O261": 2.51, "Hf162–O261": 2.06}, "broken_bonds_angstrom": {"Ga7–O107": 2.64, "Ga7–O224": 3.23, "In32–O192": 2.99, "In39–O125": 3.17, "In39–O181": 3.1, "Zn43–O133": 3.48, "Zn50–O125": 3.88, "O125–Hf155": 3.28, "O125–Hf162": 4.47, "Hf151–O207": 3.03}}, {"net_spin_moment_mu_B": 1, "new_bonds_angstrom": {"Ga7–O181": 1.92, "In32–O233": 2.23, "In39–O261": 2.16, "Zn43–O245": 2.16, "Zn50–O261": 1.98, "O125–Hf150": 2.06, "O125–Hf151": 2.11, "Hf150–O207": 2.33, "Hf155–O261": 2.52, "Hf162–O261": 2.07}, "broken_bonds_angstrom": {"Ga7–O107": 2.84, "Ga7–O224": 3.3, "In32–O192": 2.68, "In39–O125": 2.64, "In39–O181": 3.26, "Zn43–O133": 3.53, "Zn50–O125": 4.36, "O125–Hf155": 3.72, "O125–Hf162": 3.45, "Hf151–O207": 2.95}}, {"eV_higher": 0.53, "net_spin_moment_mu_B": 1, "new_bonds_angstrom": {"Ga7–O181": 2.02, "In32–O125": 2.27, "Ga36–O102": 2.12, "In39–O96": 2.35, "In39–O204": 2.21, "In39–O261": 2.22, "Zn46–O61": 1.99, "Zn50–O238": 2.27, "Zn50–O261": 1.99, "O125–Hf150": 2.11, "O125–Hf151": 2.13, "Hf155–O261": 2.34, "Hf162–O261": 2.12}, "broken_bonds_angstrom": {"Ga7–O224": 2.73, "In32–O93": 2.62, "In32–O231": 2.93, "In39–O61": 4.41, "In39–O125": 3.11, "In39–O181": 3.18, "Zn46–O96": 3.27, "Zn49–O98": 3.07, "Zn50–O70": 3.05, "Zn50–O125": 4.45, "O125–Hf155": 3.67, "O125–Hf162": 4.34}}, {"eV_higher": 0.71, "net_spin_moment_mu_B": 1, "new_bonds_angstrom": {"In39–O261": 2.19, "Zn50–O261": 1.89, "Hf162–O261": 2.19}, "broken_bonds_angstrom": {"In39–O125": 2.6, "Zn50–O96": 2.8, "Zn50–O125": 2.9, "O67–Hf145": 3.04}}]}}, {"charge": "−2", "formation_energy_eV": {"HSE06": 4.16, "HISS": 5.1, "r²SCAN": 2.03}, "in_HSE06": {"net_spin_moment_mu_B": 0, "atoms": [{"atom": "O261", "bonds_angstrom": {"Zn50": 1.969, "Hf162": 2.138, "Hf155": 2.288, "In39": 2.341}, "bond_angles_degrees": [89.4, 96.8, 97.6, 100.2, 106.2, 159.0], "iao_charge": -0.93}, {"atom": "Ga7", "bonds_angstrom": {"O74": 1.876, "O107": 1.928, "O225": 1.952, "O133": 1.964, "O181": 1.964}, "iao_charge": 1.04, "iao_charge_in_the_clean_stack": 1.06}, {"atom": "O224", "bonds_angstrom": {"Hf145": 2.094, "Hf157": 2.095, "Hf152": 2.095}, "bond_angles_degrees": [102.6, 106.5, 135.7], "iao_charge": -0.77, "iao_charge_in_the_clean_stack": -0.78}, {"atom": "Ga14", "bonds_angstrom": {"O236": 1.836, "O188": 1.86, "O185": 1.86, "O124": 1.949}, "bond_angles_degrees": [83.7, 101.7, 108.3, 115.4, 121.2, 123.6], "iao_charge": 1.09, "iao_charge_in_the_clean_stack": 1.1}, {"atom": "O115", "bonds_angstrom": {"Ga4": 1.853, "Ga30": 1.878, "In34": 2.107}, "bond_angles_degrees": [113.9, 117.1, 126.3], "iao_charge": -0.81, "iao_charge_in_the_clean_stack": -0.78}, {"atom": "In32", "bonds_angstrom": {"O70": 2.089, "O230": 2.148, "O192": 2.201, "O75": 2.218, "O125": 2.23}, "iao_charge": 1.2, "iao_charge_in_the_clean_stack": 1.19}, {"atom": "O93", "bonds_angstrom": {"Ga6": 2.03, "In24": 2.103, "In37": 2.146}, "bond_angles_degrees": [98.9, 124.3, 133.5], "iao_charge": -0.84, "iao_charge_in_the_clean_stack": -0.83}, {"atom": "O231", "bonds_angstrom": {"Ga13": 1.899, "Zn44": 1.922, "In24": 2.198}, "bond_angles_degrees": [89.7, 106.3, 108.7], "iao_charge": -0.97, "iao_charge_in_the_clean_stack": -0.94}], "new_bonds_angstrom": {"Ga1–O230": 1.93, "Ga7–O181": 1.96, "In32–O125": 2.23, "Ga36–O102": 2.06, "In39–O96": 2.25, "In39–O204": 2.2, "In39–O261": 2.34, "Zn46–O61": 1.98, "Zn49–O215": 2.23, "Zn50–O238": 2.29, "Zn50–O261": 1.97, "Zn52–O124": 2.09, "O125–Hf150": 2.09, "O125–Hf151": 2.07, "Hf155–O261": 2.29, "Hf162–O261": 2.14}, "broken_bonds_angstrom": {"Ga7–O224": 2.78, "Ga14–O115": 2.89, "In32–O93": 2.85, "In32–O231": 3.11, "In39–O61": 4.25, "In39–O125": 3.16, "In39–O181": 3.2, "Ga40–O123": 2.77, "Zn44–O110": 2.69, "Zn46–O96": 3.55, "Zn49–O98": 3.16, "Zn50–O70": 3.59, "Zn50–O125": 4.54, "O125–Hf155": 3.65, "O125–Hf162": 4.3, "Hf155–O230": 3.29}, "largest_move_of_a_host_atom_angstrom": {"within 5 Å": 2.61, "beyond": 1.39}, "included_correction_for_periodic_images_eV": 0.18, "near_atoms_angstrom": {"O261": [-0.32, -0.24, -0.03], "In39": [0.85, 1.42, 1.14], "Zn50": [-1.58, -0.38, 1.48], "Hf162": [-1.29, 0.96, -1.51], "O204": [-0.14, 2.49, -0.51], "Hf155": [-0.76, -2.27, -0.99], "O125": [2.51, -0.74, -0.44], "O256": [-2.18, -0.92, -1.55], "O96": [-1.08, 1.34, 2.3], "In32": [1.78, -1.79, 1.39], "O106": [0.48, -1.53, -2.51], "O230": [-0.18, -2.0, 2.24], "O70": [1.85, 0.02, 2.43], "O225": [2.46, 2.02, -0.18], "O192": [1.11, -3.01, -0.32], "O219": [0.32, 1.61, -2.82], "O99": [-2.92, 1.79], "Hf145": [1.46, 3.13, -1.87], "Zn44": [-0.89, -3.95, 1.92], "O75": [3.92, -1.76, 1.95], "O181": [3.74, 2.04, 2.34], "O124": [0.06, -0.29, 4.92], "Ga7": [3.72, 3.19, 0.75], "In37": [2.13, 4.53], "O107": [2.34, 4.51, 1.01], "O231": [0.87, -4.61, 2.31], "Ga13": [0.76, 4.53, 2.66], "O93": [2.37, -2.53, 4.07], "Hf152": [2.01, -4.98, -0.43], "O224": [2.98, 4.54, -1.56], "O74": [5.05, 2.68, -0.46], "O236": [-2.18, -1.16, 5.69], "In24": [1.2, -4.24, 4.45], "Ga6": [4.37, -2.56, 3.76], "Ga14": [-0.8, -0.44, 6.66], "O133": [4.86, 4.32, 1.88], "Hf157": [4.37, -5.46, -2.77], "Ga4": [2.47, 2.29, 6.82], "O188": [-1.62, 1.02, 7.47], "O185": [0.3, -1.45, 7.77], "O115": [1.22, 1.3, 7.77], "Ga30": [1.82, -0.43, 8.22], "In34": [-0.36, 2.35, 8.68]}}, "higher_forms_without_the_electronic_search": {"r²SCAN": [{"eV_higher": 0.21, "net_spin_moment_mu_B": 0, "new_bonds_angstrom": {"Ga7–O181": 1.97, "In24–O222": 2.42, "Ga27–O70": 2.22, "In32–O125": 2.45, "Ga36–O102": 2.13, "In39–O96": 2.26, "In39–O204": 2.41, "In39–O261": 2.17, "Zn46–O61": 1.94, "Zn49–O99": 2.04, "Zn50–O238": 2.18, "Zn50–O261": 2.04, "O106–Hf162": 2.08, "O125–Hf150": 2.1, "O125–Hf151": 2.05, "Hf155–O261": 2.23, "Hf162–O261": 2.09, "Hf166–O221": 2.4}, "broken_bonds_angstrom": {"Ga7–O224": 2.82, "In32–O231": 2.95, "In39–O61": 4.13, "In39–O125": 3.03, "In39–O181": 3.22, "Zn44–O110": 2.65, "Zn46–O96": 3.45, "Zn49–O98": 2.62, "Zn50–O70": 3.67, "Zn50–O125": 4.54, "O99–Hf162": 3.83, "O125–Hf155": 3.59, "O125–Hf162": 3.73, "Hf166–O194": 2.96}}, {"eV_higher": 0.27, "net_spin_moment_mu_B": 0, "new_bonds_angstrom": {"In39–O261": 2.21, "Zn50–O261": 2.01, "O61–Hf149": 2.48, "O125–Hf150": 2.07, "O125–Hf151": 2.18, "Hf155–O261": 2.32, "Hf162–O261": 2.07}, "broken_bonds_angstrom": {"In39–O61": 4.01, "Zn50–O125": 4.29, "O125–Hf155": 3.86, "O125–Hf162": 4.14}}, {"eV_higher": 0.35, "net_spin_moment_mu_B": 0, "new_bonds_angstrom": {"Ga7–O61": 2.18, "Ga7–O181": 1.92, "Ga27–O70": 2.12, "In39–O204": 2.21, "In39–O261": 2.16, "Zn43–O245": 2.19, "Zn46–O61": 2.19, "Zn46–O74": 1.99, "Zn50–O238": 2.22, "Zn50–O261": 2.0, "Zn53–O99": 2.18, "O106–Hf162": 2.59, "O125–Hf150": 2.01, "O125–Hf151": 2.12, "Hf150–O207": 2.4, "Hf155–O261": 2.31, "Hf162–O261": 2.06}, "broken_bonds_angstrom": {"Ga7–O107": 3.26, "Ga7–O224": 3.56, "In39–O61": 3.33, "In39–O181": 3.26, "Zn43–O133": 3.52, "Zn44–O230": 2.54, "Zn46–O99": 3.21, "Zn50–O70": 3.83, "Zn50–O125": 4.52, "O74–Hf150": 3.26, "O125–Hf155": 3.52, "O125–Hf162": 3.7}}, {"eV_higher": 0.5, "net_spin_moment_mu_B": 0, "new_bonds_angstrom": {"Ga7–O61": 2.11, "Ga7–O181": 1.95, "In32–O233": 2.22, "In39–O261": 2.18, "Zn43–O245": 2.14, "Zn50–O261": 1.96, "O125–Hf150": 2.07, "O125–Hf151": 2.06, "Hf150–O207": 2.36, "Hf155–O261": 2.42, "Hf162–O261": 2.06}, "broken_bonds_angstrom": {"Ga7–O107": 3.0, "Ga7–O224": 3.49, "In32–O192": 2.63, "In39–O181": 3.51, "Zn43–O133": 3.49, "Zn50–O125": 4.16, "O125–Hf155": 3.63, "O125–Hf162": 3.63, "Hf151–O207": 2.88}}, {"eV_higher": 0.58, "net_spin_moment_mu_B": 0, "new_bonds_angstrom": {"Ga7–O61": 2.05, "Ga7–O181": 1.97, "Ga27–O70": 2.2, "Ga31–O111": 2.09, "In32–O233": 2.16, "In39–O261": 2.06, "Zn43–O245": 2.16, "Zn49–O99": 2.11, "Zn50–O261": 1.95, "Zn54–O96": 2.27, "Zn56–O93": 2.09, "O106–Hf162": 2.16, "O125–Hf150": 2.18, "O125–Hf151": 2.06, "Hf150–O207": 2.21, "Hf158–O219": 2.78, "Hf162–O261": 2.03}, "broken_bonds_angstrom": {"Ga6–O93": 2.83, "Ga7–O107": 3.07, "Ga7–O224": 3.43, "Ga13–O231": 2.87, "In32–O75": 2.72, "In32–O192": 3.11, "In39–O181": 3.28, "Zn43–O133": 3.57, "Zn44–O230": 3.29, "Zn50–O70": 3.56, "Zn50–O125": 4.31, "Zn56–O83": 2.69, "O99–Hf162": 3.58, "O125–Hf155": 3.71, "O125–Hf162": 3.07, "Hf150–O225": 3.01, "Hf151–O207": 2.96}}, {"eV_higher": 1.53, "net_spin_moment_mu_B": 0, "new_bonds_angstrom": {"Ga36–O102": 2.18, "In39–O261": 2.15, "Zn50–O261": 1.91, "Zn54–O96": 2.16, "Hf158–O219": 2.47, "Hf162–O261": 2.21}, "broken_bonds_angstrom": {"In39–O125": 2.61, "Zn50–O96": 2.95, "Zn50–O125": 2.7, "Hf162–O219": 3.3}}]}}], "to_add_to_HSE06's_formation_energies_eV": {"with O from amorphous HfO₂ that is in equilibrium with the element Hf": 5.2}, "charges_tried_and_not_held": {"r²SCAN": {"+2": "a hole lay in the stack's own filled states, wholly or in part"}}, "agreement_of_the_functionals": {"formation_energies_of_one_sign": "4 of 5"}, "run_times": ["r²SCAN relaxation in our DFT code, 46 runs (260 to 261 atoms): 166 to 3,704 s each on 16 vCPUs (AMD EPYC, AMD EPYC 9755, AMD EPYC 9R45, Intel Xeon, Intel Xeon 6975P-C).", "search of the defect's forms with the learned potential PET-MAD, 2 runs (261 atoms): 491 to 857 s each on 16 vCPUs (AMD EPYC).", "r²SCAN single point with a search for lower states in our DFT code, 6 runs (260 to 261 atoms): 201 to 1,044 s each on 32 vCPUs (AMD EPYC, AMD EPYC 9755, Intel Xeon).", "r²SCAN rough single points on the proposed forms in our DFT code, 8 runs (261 atoms): 172 to 442 s each on 16 vCPUs (AMD EPYC, Intel Xeon, Intel Xeon 6975P-C).", "relaxations with a learned potential, and not DFT, 9 runs (261 atoms): 9 to 23 s each on one shared H100.", "r²SCAN single point with a search for lower states in our DFT code, 3 runs (261 atoms): 18 to 59 s each on one H100.", "r²SCAN relaxation in our DFT code, 11 runs (260 to 261 atoms): 16 to 40 s each on one H100.", "HSE06 relaxation in our DFT code, 2 runs (260 to 261 atoms): 405 to 3,462 s each on 32 vCPUs (AMD EPYC, Intel Xeon).", "HSE06 single point with a search for lower states in our DFT code (260 atoms): 1,134 s on 32 vCPUs (AMD EPYC).", "HSE06 relaxation in our DFT code, 12 runs (261 to 521 atoms): 24 to 290 s each on one H100.", "HSE06 single point with a search for lower states in our DFT code, 7 runs (261 atoms): 63 to 71 s each on one H100.", "HISS single point with a search for lower states in our DFT code, 5 runs (261 atoms): 76 to 84 s each on one H100.", "HISS single point with a search for lower states in our DFT code (260 atoms): 1,857 s on 32 vCPUs (Intel Xeon).", "TASK single point with a search for lower states in our DFT code, 5 runs (261 atoms): 18 to 20 s each on one H100.", "TASK single point with a search for lower states in our DFT code (260 atoms): 219 s on 32 vCPUs (AMD EPYC).", "HSE06 relaxation in our DFT code (520 atoms): 54 s on one H200."]}